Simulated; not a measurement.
{"formula": "BaCuGe", "space_group": "Pnma", "property": "optical response and colour of a metal", "method": {"name": "r²SCAN", "program": "dft", "known_error": "In our tests on 21 metals, its reflectance near 633 nm missed the measured one by 4 percentage points in the median, but by 19 to 28 in copper, TiN and AuAl₂, and in an earlier test by 38 in VN."}, "notes": ["The spectrum is that of independent particles, without local fields or spin–orbit coupling. The free electrons' damping isn't calculated, but taken as 0.1 eV. The transitions between bands are smeared by 0.1 eV, and their lifetimes, which would smooth peaks and dips, are left out.", "A reflectance is a flat surface's at normal incidence, and the colour is that of its mirror reflection in daylight. They and ε are means over polarisations. The film is free-standing and has that mean ε, and the sunlight is AM1.5G. The sphere is far smaller than the wavelength, and a value for a range is a mean over photon energy.", "The lowest plasmon is taken as the first energy at which ε₁ rises through zero with an ε₂ under 2, or under 5 if that zero is sharp. The strongest peak of energy loss can lie far higher. Over 8 eV ε₁ often grazes zero, so the plasmon can be many eV wide, and another zero could have counted. Its energy hasn't been tested against measurement."], "caution": "Some of these results are doubtful; see the notes after them.", "structure": {"cell": {"a": 7.732, "b": 4.245, "c": 9.884}, "sites": [["Ba", "4c", 0.0006, 0.25, 0.1974], ["Cu", "4c", 0.1036, 0.25, 0.5194], ["Ge", "4c", 0.298, 0.25, 0.94]], "relaxed_in": "r²SCAN", "starting_structure": "a calculated one from the Open Quantum Materials Database"}, "values": {"unscreened_plasma_energy_of_free_electrons_eV": 2.34, "least_unscreened_plasma_energy_over_polarisations_eV": 0.99, "polarisation_of_plasmon_and_onset": "along b", "lowest_plasmon_eV": 10.63, "interband_onset_eV": null, "reflectance_percent": {"450 nm": 35, "550 nm": 43, "633 nm": 50, "650 nm": 51}, "permittivity_at_633_nm": {"ε1": 2.3, "ε2": 14}, "interband_ε2": {"0.5 eV": 14, "0.75 eV": 14, "1 eV": 19, "1.25 eV": 13, "1.5 eV": 12, "2 eV": 13, "3 eV": 9.2, "5 eV": 5.6}, "colour_CIELAB": {"L*": 72, "a*": 0, "b*": 9, "C*": 9}, "sunlight_absorbed_by_an_opaque_piece_percent": 55, "daylight_through_a_10_nm_film_percent": 37, "width_of_hyperbolic_range_eV": 0.15, "absorption_of_a_small_sphere_in_water_um2_per_um3": {"400 to 700 nm": 21, "700 to 1350 nm": 5.7}, "mean_interband_ε2_from_800_to_2500_nm": 14}, "ground_state": {"method": "r²SCAN", "program": "dft", "energy_above_hull_meV_per_atom": 62, "magnetic_order": "none"}, "notes_on_the_results": {"notes": ["The free electrons' plasma energy is 2.34 eV (1.1 along a, 3.8 along b and 1.0 along c). The plasmon is given for light polarised along b, where the crystal conducts best. That polarisation's ε₁ first rises through zero at 2.77 eV, but with an ε₂ of 5.6 that is too damped to count as a plasmon. The lowest zero that is sharp, or has little loss, is the plasmon at 10.63 eV.", "Up to 8 eV, the mean ε₂ of the transitions between bands has a local peak of 19 at 1.0 eV. For light polarised along b, the ε₂ of the transitions between bands is already over 1 at 0.3 eV, the lowest energy that is looked at, so no onset is given. A clear window, in which it stays under 1 just above the plasmon, is looked for only where the plasmon lies under 5 eV.", "At 633 nm, by axis, ε is 7.0 + 20i along a, −6.3 + 9.3i along b and 6.1 + 13i along c. Depending on the polarisation, it reflects 49% along a, 59% along b and 41% along c, a contrast of 18 points.", "The absorption of a small sphere of it in water has no strong, clear peak between 0.5 and 5 eV, but rises to 78 μm² per μm³ by 5 eV. The sphere's plasmon needs ε₁ near −3.5 and a small ε₂.", "From 0.46 eV to 0.61 eV the crystal is hyperbolic: ε₁ is negative for one polarisation and positive for another, and in both larger in size than ε₂. The loss matters least at 0.51 eV, where ε is 11 + 13i along a, −46 + 32i along b and 10 + 6.4i along c. Its lower end is set by the positive ε₁, and just beyond it ε is 8.1 + 8.8i along c. Its upper end is set by the negative ε₁, and just beyond it ε is −23 + 24i along b.", "r²SCAN puts the filled d bands of Cu too high, so any transitions from them begin too low, in a true metal by some tenths of an eV. Its free electrons move almost only along one direction. Such a metal often opens a gap by a Peierls distortion, which needs a larger cell or less symmetry than the relaxation allows.", "The remaining notes are on the crystal's structure and ground state.", "Another structure of this formula, one from Alexandria in space group P2_13, lies 21 meV per atom below the crystal."]}, "run_times": {"this_property": ["r²SCAN single point with independent-particle optics (12 atoms, 200 k-points, 100-point k-mesh for the optics, 197 bands, k·p interpolation between the k-points): 2.5 min on 4 vCPUs (AMD EPYC)."]}}